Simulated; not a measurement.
{"formula": "Cu2Se", "space_group": "P4_32_12", "property": "Bader charges", "method": {"name": "r²SCAN, with Bader's analysis of the density", "program": "our DFT code", "known_error": "In our tests on over 100 crystals, our DFT code's and VASP's mean charges of an element differed by 0.01 e in the median, and by about 0.3 e at most, in perchlorates, where our DFT code's match a calculation with all the electrons."}, "notes": ["A Bader charge is not an oxidation state: in a salt it's usually smaller, and in an alloy it also counts how the atoms share the space.", "Our own script averages the atoms' charges, and gives any maximum of the density on a bond between two like atoms of a non-metal or metalloid to those atoms.", "The remaining notes are on the crystal's structure and ground state.", "r²SCAN puts Cu's and Ag's filled d levels too high, so such a compound's gap is typically 0.6 to 1.1 eV too narrow, and can close."], "values": {"mean_charges_e": {"Cu": 0.32, "Se": -0.65}, "mean_basin_volumes_Å3": {"Cu": 13.5, "Se": 22.0}}, "structure": {"cell": {"a": 4.267, "c": 10.773}, "sites": [["Cu", "8b", 0.0724, 0.3937, 0.0818], ["Se", "4a", 0.9044, 0.9044, 0]], "relaxed_in": "r²SCAN", "starting_structure": "a calculated one from the Open Quantum Materials Database"}, "ground_state": {"method": "r²SCAN", "program": "our DFT code", "energy_above_hull_meV_per_atom": 64, "magnetic_order": "none"}, "notes_on_the_results": {"notes": ["The remaining notes are on the crystal's structure and ground state.", "Only estimates put some other structures of this formula higher, so one may still be lower. They rest partly on stored DFT results in our DFT code's r²SCAN+rVV10, shifted by a fit to the scale of our DFT code's r²SCAN, and partly on structures that a learned potential relaxed, and DFT didn't."]}, "run_times": {"this_property": ["Our DFT code, r²SCAN single point with Bader charges (12 atoms, 196 k-points): 25 s on 4 vCPUs (Intel Xeon)."]}}